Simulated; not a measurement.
{"formula": "Cu6TaNbSe8", "space_group": "F-43m", "property": "dielectric response", "method": {"name": "r²SCAN perturbation theory, at 0 K", "program": "dft", "known_error": "In our tests against measurements, in r²SCAN, electronic permittivities over 5, in transition metals' compounds, were typically 16% too high (12 crystals), and static ones under 20 in those compounds were 13% off (10, mostly measured at room temperature)."}, "notes": ["Our six compounds of Cu had electronic permittivities 15 to 38% too high.", "The indices and the reflectance, at normal incidence, hold well below the gap and above the vibrations, and the polarisability is by Clausius and Mossotti's relation.", "Tensors have x along a and y in the plane of a and b, and a Born tensor is that of the atom at its site's listed position, with a row for each direction of the field. An element's sites are numbered in the structure's order.", "The listed frequencies are harmonic, at Γ and transverse, with each degenerate set given once. Stability away from Γ wasn't calculated.", "The static permittivity is for a cell that keeps its shape, so it leaves out any part from a piezoelectric strain.", "The values leave out spin–orbit coupling.", "The remaining notes are on the crystal's structure and ground state.", "r²SCAN puts Cu's and Ag's filled d levels too high, so such a compound's gap is typically 0.6 to 1.1 eV too narrow, and can close."], "caution": "Some of these results are doubtful; see the notes after them.", "structure": {"cell": {"a": 11.33}, "sites": [["Cu", "24f", 0.2503, 0, 0], ["Ta", "4a", 0, 0, 0], ["Nb", "4b", 0.5, 0.5, 0.5], ["Se", "16e", 0.1245, 0.1245, 0.1245], ["Se", "16e", 0.6247, 0.6247, 0.6247]], "relaxed_in": "r²SCAN", "starting_structure": "a calculated one from the Materials Project"}, "values": {"static_permittivity": 7.02, "electronic_permittivity": 6.75, "ionic_permittivity": 0.26, "refractive_index": 2.6, "principal_refractive_indices": [2.599, 2.599, 2.599], "birefringence": 0.0, "reflectance_below_the_gap": 0.197, "electronic_polarisability_Å3_per_formula_unit": 57.1, "static_permittivity_tensor": [[7.02, 0, 0], [0, 7.02, 0], [0, 0, 7.02]], "electronic_permittivity_tensor": [[6.75, 0, 0], [0, 6.75, 0], [0, 0, 6.75]], "born_charges_e": [{"site": "Cu", "mean": 0.3, "tensor": [[0.13, 0, 0], [0, 0.38, 0.03], [0, 0.03, 0.38]]}, {"site": "Ta", "mean": 1.8}, {"site": "Nb", "mean": 1.66}, {"site": "Se1", "mean": -0.67, "tensor": [[-0.67, -0.46, -0.46], [-0.46, -0.67, -0.46], [-0.46, -0.46, -0.67]]}, {"site": "Se2", "mean": -0.64, "tensor": [[-0.64, -0.46, -0.46], [-0.46, -0.64, -0.46], [-0.46, -0.46, -0.64]]}], "infrared_active_frequencies_cm-1": [85, 124, 140, 144, 173, 185, 281, 319], "permittivity_that_each_adds": [0.0, 0.01, 0.01, 0.02, 0.0, 0.03, 0.12, 0.08], "other_optical_frequencies_cm-1": [43, 76, 108, 161, 170, 170, 176, 185, 244, 253], "highest_polar_longitudinal_frequency_cm-1": 321}, "ground_state": {"method": "r²SCAN", "program": "dft", "energy_above_hull_meV_per_atom": 0, "magnetic_order": "none"}, "notes_on_the_results": {"notes": ["The k-mesh may be coarse for the vibrations. It wasn't refined further, since a small error in their forces would change the static permittivity by under 4%.", "Of the 0.26 that the ions add to the mean permittivity, 0.12 comes from the vibration at 281 cm⁻¹ (kinetic energy 59% Se and 35% Ta), 0.08 from that at 319 cm⁻¹ (57% Nb and 39% Se) and 0.03 from that at 185 cm⁻¹ (58% Cu and 42% Se). The polar vibrations' mean frequency, weighted by what each adds and taken over inverse squares, is 243 cm⁻¹. That leaves out those under 140 cm⁻¹, which together add only 0.01.", "The lowest optical vibration's kinetic energy is 51% Cu and 49% Se, and the highest one's 57% Nb and 39% Se."]}, "run_times": {"this_property": ["r²SCAN DFPT Γ-point phonons, permittivity and Born charges with their ground state (16 atoms, 4×4×4 k-mesh, further k-points of its own for the field's response): 63 s on 16 vCPUs (AMD EPYC)."]}}